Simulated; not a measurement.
{"formula": "In3Ga2Bi2", "space_group": "C2/m", "property": "relaxed structure and formation energy", "method": {"name": "r²SCAN+rVV10", "program": "dft"}, "notes": ["The values with spin–orbit coupling rest on a further run, with no atom moved. All the others leave it out.", "The hull is built from a list of measured and predicted phases of these elements, in the same method. Most of those were relaxed by a learned potential and then loosely by DFT, which in a few left the potential's cell as it was.", "Without spin–orbit coupling, which lowers free atoms of Tl, Pb, Bi and Po, the cohesive energy is too high.", "The states at the Fermi level are averaged over about 0.1 eV.", "A label such as In1 counts that element's sites, in the structure's order.", "The formation energy is relative to fcc In, α-Ga and rhombohedral Bi.", "Our list of phases has no other structure of this formula, so none was compared."], "structure": {"cell": {"a": 17.826, "b": 4.349, "c": 5.075, "beta": 102.4}, "sites": [["In", "2a", 0, 0, 0], ["In", "4i", 0.3208, 0, 0.8602], ["Ga", "4i", 0.4451, 0, 0.6184], ["Bi", "4i", 0.147, 0, 0.6826]], "relaxed_in": "r²SCAN+rVV10", "before_relaxation": {"source": "a calculated one from the Alexandria database", "space_group": "C2/m", "cell": {"a": 18.01, "b": 4.557, "c": 5.019, "beta": 100.99}, "sites": [["In", "2a", 0, 0, 0], ["In", "4i", 0.3173, 0, 0.8862], ["Ga", "4i", 0.4452, 0, 0.6288], ["Bi", "4i", 0.1434, 0, 0.6504]]}}, "values": {"formation_energy_eV_per_atom": 0.064, "energy_above_hull_meV_per_atom": 86, "cohesive_energy_eV_per_atom": 2.66, "band_gap_eV": 0.0, "states_at_fermi_level_per_eV_per_atom": 0.41, "unenhanced_sommerfeld_coefficient_mJ_per_K2_per_mol_of_atoms": 0.97, "density_g_per_cm3": 7.79, "volume_Å3_per_atom": 27.45, "magnetic_order": "none", "formation_energy_with_spin_orbit_eV_per_atom": 0.068, "band_gap_with_spin_orbit_eV": 0.0, "states_at_fermi_level_with_spin_orbit_per_eV_per_atom": 0.44, "dimensions_of_bonding": 3, "is_polar": false, "nearest_neighbours_Å": {"Ga–Ga": 2.51, "In–Ga": 2.75, "Ga–Bi": 2.95}, "neighbours": {"In1": "4 Ga at 2.94 Å and 2 Bi at 3.36 Å", "In2": "1 Ga at 2.75 Å and 5 Bi (1 at 3.04, 2 at 3.14 and 2 at 3.65 Å)", "Ga": "1 Ga at 2.51 Å, 3 In (1 at 2.75 and 2 at 2.94 Å) and 2 Bi at 2.95 Å", "Bi": "2 Ga at 2.95 Å and 6 In at 3.04 to 3.65 Å"}, "shortest_distances_of_other_pairs_Å": {"In–In": 3.8}, "lowest_mixture_of_other_formulas": [{"formula": "InBi", "space_group": "F-43m", "share_of_atoms": 0.571, "formation_energy_eV_per_atom": -0.04, "structure_is_from": "the Materials Project"}, {"formula": "Ga", "share_of_atoms": 0.286}, {"formula": "In", "share_of_atoms": 0.143}], "energy_above_that_mixture_meV_per_atom": 86}, "notes_on_the_results": {"notes": ["DFT reaches this structure both by itself and after a learned potential has taken the relaxation's first steps. No distortion of lower symmetry was looked for, except any that an order of spins or orbitals brings, so the crystal may be unstable against one.", "The InBi in the mixture lies 13 meV per atom below a measured form, which is in space group P4/nmm (COD 9008957).", "No moments survive from a start with parallel spins."], "on_the_method": {"known_error": "On compounds with a large volume per atom in our tests, it missed measured formation enthalpies by 0.06 eV per atom and volumes by 1.7% on average. Its competing phases and elements may have used any of our builds. Put on one zero, their energies agreed within 0.13 meV per atom in nine of ten, but about one magnetic run in fifty ended in another state."}}, "run_times": {"relaxation_and_ground_state": ["The learned potential PET-MAD, first guess at the structure, which DFT may not use (7 atoms): 17 s on 4 vCPUs (AMD EPYC).", "r²SCAN+rVV10 single point, 3 runs (7 atoms): from 9 s (196 k-points, light settings) to 12 s (48 k-points, spin-polarised) on 4 vCPUs (AMD EPYC), summing to 33 s.", "r²SCAN+rVV10 single point, 2 runs (7 atoms): 8 s (480 k-points) and 8 s (196 k-points, spin-polarised, light settings) on 16 vCPUs (AMD EPYC).", "r²SCAN+rVV10 relaxation, 4 runs (7 atoms): from 9 s (72 k-points, 4 steps) to 19 s (225 k-points, 10 steps) on 16 vCPUs (AMD EPYC), summing to 62 s.", "r²SCAN+rVV10 single point with band energies (7 atoms, 243 k-points, bands at 311 k-points): 11 s on 16 vCPUs (AMD EPYC).", "r²SCAN+rVV10 single point with density of states (7 atoms, 120 k-points, 960-point k-mesh for the density of states): 12 s on 16 vCPUs (AMD EPYC).", "r²SCAN+rVV10+SOC single point with density of states (7 atoms, 120 k-points, 960-point k-mesh for the density of states): 20 s on 16 vCPUs (AMD EPYC).", "Together these used 36 vCPU-minutes."]}}